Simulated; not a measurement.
{"formula": "IrP3O9", "space_group": "P-1", "property": "doping limits", "method": {"name": "r²SCAN supercells of the charged native defects, at one k-point, corrected for their size, and set against HSE06's band edges", "program": "VASP 6.6.1, with our DFT code for the band edges and the permittivity, and pydefect 0.10.1 for the correction", "known_error": "Where two crystals' limits differed by 0.75 eV or more, the one with the lower value had reached the higher measured carrier density in 26 of 26 p-type pairs, mostly against three oxides, and 36 of 47 n-type ones, and in wide gaps the limits can be too hopeful by 0.7 eV or more."}, "notes": ["The limits are from vacancies of Ir, P and O; interstitial Ir, P and O; the antisites O on Ir, O on P, Ir on O, P on O, P on Ir and Ir on P. Of the sites of O, only three were calculated. Net charges are in brackets, with any spin. With its electrons paired, each is taken at its usual charges, or, if it has none, at growing charges of both signs, up to one that is too great for it, and beyond 4 only as far as its ions' full charges lead. Unpaired electrons are tried where one of those states has a level for them. A listed state needn't be the defect's stable one anywhere in the gap, and at a high charge may include carriers that the host traps beside it. The supercell has 104 atoms, and its images lie 11.7 Å apart. There, at one mean-value k-point, away from Γ, VASP relaxed 137 defect structures with PBEsol, and then, with r²SCAN, each defect's best at each charge that it held. A relaxation stops, often at its first step in the second functional, once it is predicted to gain under 4 meV more in the first or 8 meV in the second, and that gain is counted. One that runs out of steps may have up to 50 meV left. The size correction (after Kumagai and Oba) uses a static permittivity of 4.5 to 4.6 by axis.", "A limit is the Fermi level at which the first of these native defects costs nothing, and says nothing of whether a dopant dissolves or is shallow.", "The remaining notes are on the crystal's structure and ground state.", "In our tests on compounds of Rh, Ir, Pd, Pt or Au with oxygen or a halogen, the gap in r²SCAN was typically 30 to 50% narrower than HSE06's, which may itself be too wide.", "With spin–orbit coupling a gap in r²SCAN is usually too narrow, so it needn't be nearer the real one than the gap without."], "values": {"host_band_gap_eV": 4.24, "p_type_limit_above_valence_band_eV": null, "n_type_limit_below_conduction_band_eV": null, "growth_for_these_limits": "the best for each doping", "are_only_lower_bounds": true}, "structure": {"cell": {"a": 5.012, "b": 7.053, "c": 10.382, "alpha": 98.48, "beta": 92.13, "gamma": 92.15}, "sites": [["Ir", "1a", 0, 0, 0], ["Ir", "1g", 0, 0.5, 0.5], ["P", "2i", 0.2363, 0.3076, 0.2303], ["P", "2i", 0.4767, 0.0478, 0.8202], ["P", "2i", 0.4997, 0.3349, 0.6411], ["O", "2i", 0.0858, 0.2925, 0.3505], ["O", "2i", 0.0904, 0.2688, 0.1003], ["O", "2i", 0.1873, 0.0789, 0.8429], ["O", "2i", 0.2042, 0.3538, 0.6254], ["O", "2i", 0.3297, 0.8779, 0.0689], ["O", "2i", 0.3385, 0.6613, 0.4769], ["O", "2i", 0.3807, 0.5133, 0.2387], ["O", "2i", 0.452, 0.8608, 0.3062], ["O", "2i", 0.485, 0.1721, 0.2305]], "relaxed_in": "r²SCAN", "starting_structure": "a calculated one from the Materials Project"}, "ground_state": {"method": "r²SCAN", "program": "our DFT code", "energy_above_hull_meV_per_atom": 0, "magnetic_order": "none"}, "notes_on_the_results": {"notes": ["Aligned by the mean electrostatic potential, HSE06's valence-band top lies 0.95 eV below r²SCAN's, and its conduction-band bottom 0.57 eV above r²SCAN's, whose gap is 2.71 eV with the supercell's settings. These values leave out spin–orbit coupling, which narrows the ground state's gap by 0.15 eV. In compounds of Ir, HSE06's gap may err either way, and the limits with it, which we haven't checked. The chemical potentials are bounded by the crystal's competing phases, calculated in our DFT code with r²SCAN at 0 K, and by O₂ at 1000 K and 1 bar, with free energies from CODATA and the NIST-JANAF tables. Any lower form of its own formula is ignored.", "p-type limit: not settled, since a calculation gave no energy for interstitial Ir (3+), which might pin first. The structures that did settle put it at −1.09 eV or more, counted from the valence-band top into the gap. Only with the Fermi level at that value would P on Ir (2+) cost nothing. This is with chemical potentials, counted from the elements at 0 K, of −0.18 eV for Ir, −4.35 eV for P and −1.33 eV for O, in equilibrium with solid IrP₂O₇ (structure by analogy) and solid IrO₂ from the Materials Project. The limit depends on how stable solid IrP₂O₇ really is, for which only a predicted structure was used.", "In that growth, with the Fermi level at the valence-band top, the formation energies, in the order in which the donors would pin it, are 2.18 eV for P on Ir (2+), 6.89 eV for interstitial P (2+, spin 1/2), 3.65 eV for P on Ir (+, spin 1/2), 4.43 eV for Ir on O (+), 6.15 eV for P on O (+) and 7.57 eV for interstitial P (+). P on Ir (2+) has 6 O at 1.70 to 1.74 Å, where Ir had 6 O at 2.05 Å.", "n-type limit: not settled, since a calculation gave no energy for the P vacancy (5−), interstitial O (2−) and Ir on P (2−), which might pin first. The structures that did settle put it at 1.20 eV or more, counted from the conduction-band bottom into the gap. With the Fermi level at that value, the Ir vacancy (3−) costs nothing. This is with chemical potentials, counted from the elements at 0 K, of 0.00 eV for Ir, −2.41 eV for P and −2.00 eV for O, in equilibrium with elemental Ir and solid P₂O₅ from the Materials Project.", "In that growth, with the Fermi level at the conduction-band bottom, the formation energies, in the order in which the acceptors would pin it, are −3.61 eV for the Ir vacancy (3−), 0.12 eV for Ir on O (4−, spin 1/2), 0.29 eV for Ir on O (3−), 0.55 eV for Ir on O (2−, spin 1/2), 1.91 eV for O on P (4−, spin 1/2), 3.58 eV for O on P (3−), 2.59 eV for O on Ir (2−, spin 1/2), 4.18 eV for O on P (2−, spin 1/2), 2.19 eV for Ir on O (−), 2.94 eV for P on O (−) and 5.99 eV for O on P (−, spin 1). For O on Ir (−) there is only a rough estimate from PBEsol, by which it would pin the Fermi level later. Around the Ir vacancy (3−), its 6 nearest O (at first 2.05 Å away) move by up to 0.7 Å outwards.", "The O vacancy (2+), the O vacancy (+), interstitial P (5+), interstitial P (3+), interstitial P (4+), O on Ir (+), O on P (+), Ir on O (3+), Ir on O (2+), P on O (3+) and P on O (2+) are left out, since each doesn't hold that charge here, and takes electrons from the valence band or from distant atoms. P on O (3−) and P on O (2−) are left out, since each doesn't hold that charge here, and gives electrons to the conduction band or to distant atoms. O on Ir (3−), O on Ir (5−), O on P (5−) and O on P (7−) are left out, since each gave no energy, so a limit may in truth lie deeper in the gap. Whether a defect holds a charge was tested only in PBEsol or r²SCAN, so a state that is left out might be held with the Fermi level between r²SCAN's band edge and HSE06's. One of the runs for each of O on Ir (+), Ir on O (+), O on Ir (−), O on P (−, spin 1), O on P (3−), Ir on O (−), Ir on O (3−) and P on O (3−) gave no usable energy, so a cheaper form may have been missed."]}, "run_times": {"this_property": ["Our DFT code, r²SCAN single point (26 atoms, 30 k-points): 19 s on 4 vCPUs (AMD EPYC).", "Our DFT code, HSE06 single point with band energies (26 atoms, 30 k-points, bands at 6 k-points): 3.2 min on 16 vCPUs (AMD EPYC).", "Our DFT code, r²SCAN single point with band energies (26 atoms, 64 k-points, bands at 4 k-points): 11 s on 16 vCPUs (AMD EPYC).", "Our DFT code, r²SCAN DFPT Γ-point phonons, permittivity and Born charges with their ground state (26 atoms, 48 k-points, further k-points of its own for the field's response): 98 s on 16 vCPUs (AMD EPYC).", "pydefect, finite-size charge corrections, 108 runs: 2 to 4 s each on 4 vCPUs, summing to 4.4 min.", "Its runs, timed or not, include those on the perfect crystal, and any on an element, but not those behind its hull of competing phases."]}}